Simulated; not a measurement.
{"formula": "MnNbTe4", "space_group": "P2/m", "property": "band gap", "method": {"name": "HSE06, without phonons or spin–orbit coupling", "program": "dft", "known_error": "In our tests HSE06 left no gap in two magnets that are measured to have one of about 1 eV or more."}, "notes": ["The calculation keeps the crystal's symmetry, so it could miss a gap that needs orbitals or charges to order, or atoms to pair.", "Spin–orbit coupling, which is left out, can open a gap in a partly filled 4d or 5d shell.", "The remaining notes are on the crystal's structure and ground state.", "r²SCAN+rVV10 can give a metal moments that are too large, or that the real one lacks, and can choose the wrong order."], "caution": "The crystal's structure or ground state is in some doubt; see the notes after the results.", "values": {"band_gap_eV": 0.0}, "structure": {"cell": {"a": 6.834, "b": 3.802, "c": 6.391, "beta": 90.52}, "sites": [["Mn", "1a", 0, 0, 0], ["Nb", "1e", 0.5, 0.5, 0], ["Te", "2m", 0.3337, 0, 0.2661], ["Te", "2n", 0.1604, 0.5, 0.752]], "relaxed_in": "r²SCAN+rVV10", "starting_structure": "a calculated one from the Alexandria database"}, "ground_state": {"method": "r²SCAN+rVV10", "program": "dft", "energy_above_hull_meV_per_atom": 65, "band_gap_eV": 0.0, "band_gap_with_spin_orbit_eV": 0.0, "magnetic_order": "ferromagnetic", "kind_of_order_is_decided_in_this_method": false}, "notes_on_the_results": {"notes": ["Neither spin has a gap at the Fermi level in HSE06.", "The remaining notes are on the crystal's structure and ground state.", "The magnetic order is undecided, since the lowest states are too close to rank with confidence."]}, "run_times": {"this_property": ["HSE06 single point with band energies, 2 runs (6 atoms, 105 k-points, bands at 13 k-points, spin-polarised): 58 s each on 16 vCPUs (AMD EPYC).", "PBEsol+U single point, 5 runs (6 atoms, 18 k-points, spin-polarised): 7 to 8 s each on 4 vCPUs (AMD EPYC), summing to 37 s.", "PBEsol+U search for the lowest filling of the orbitals (6 atoms, 18 k-points, spin-polarised, light settings): 41 s on 4 vCPUs (AMD EPYC).", "Together these used 36 vCPU-minutes."]}}